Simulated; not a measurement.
{"formula": "Ca3Se2S", "space_group": "Immm", "property": "infrared spectrum", "method": {"name": "r²SCAN+rVV10, from the harmonic vibrations at Γ and the Born charges, with the response to a field in r²SCAN", "program": "dft", "known_error": "In our tests of r²SCAN on 200 measured infrared and Raman lines of 41 crystals, half of the frequencies were within 1.6% and nine in ten within 7%, soft ones worst, but no intensity was compared with a measurement."}, "notes": ["By symmetry, the optical modes are 2Ag + 2B2g + 2B3g, seen in Raman spectra alone; and 3B1u + 3B2u + 3B3u, seen in infrared spectra alone.", "Only a few kinds of bond are examined in naming a mode's motion, so it may also stretch others.", "The lines are at their harmonic, transverse frequencies. Stability away from Γ wasn't calculated. Intensities are areas, averaged over directions and for a mole of the formula as it's written. A relative one has the largest as 100, and is null where symmetry forbids the line. Brackets give the direction of the field that is absorbed. Only the main shares of the kinetic energy are given.", "The remaining notes are on the crystal's structure and ground state.", "The gap in r²SCAN+rVV10 is typically 20 to 30% too narrow, by our tests."], "caution": "Some of these results are doubtful; see the notes after them.", "structure": {"cell": {"a": 4.118, "b": 5.836, "c": 12.373}, "sites": [["Ca", "2a", 0, 0, 0], ["Ca", "4i", 0, 0, 0.3394], ["Se", "4j", 0.5, 0, 0.1677], ["S", "2d", 0.5, 0, 0.5]], "relaxed_in": "r²SCAN+rVV10", "starting_structure": "a calculated one from the Alexandria database"}, "values": {"infrared_active_lines": 9, "strongest_line_cm-1": 217, "its_intensity_km_per_mol": 549, "total_intensity_km_per_mol": 2108, "highest_polar_longitudinal_frequency_cm-1": 309, "lines": [{"frequency_cm-1": 115, "symmetry": "B3g", "relative_intensity": null, "raman_active": true, "kinetic_energy": "Se 73%, Ca 27%"}, {"frequency_cm-1": 118, "symmetry": "B2g", "relative_intensity": null, "raman_active": true, "kinetic_energy": "Se 79%, Ca 21%"}, {"frequency_cm-1": 142, "symmetry": "B2u (∥ b)", "relative_intensity": 11, "raman_active": false, "kinetic_energy": "Ca 66%, Se 22%"}, {"frequency_cm-1": 142, "symmetry": "B3u (∥ a)", "relative_intensity": 10, "raman_active": false, "kinetic_energy": "Ca 54%, Se 27%, S 19%"}, {"frequency_cm-1": 151, "symmetry": "Ag", "relative_intensity": null, "raman_active": true, "kinetic_energy": "Se 96%"}, {"frequency_cm-1": 166, "symmetry": "B2g", "relative_intensity": null, "raman_active": true, "kinetic_energy": "Ca 79%, Se 21%", "motion": "stretches Ca–Se"}, {"frequency_cm-1": 173, "symmetry": "B1u (∥ c)", "relative_intensity": 44, "raman_active": false, "kinetic_energy": "Ca 49%, Se 43%", "motion": "stretches Ca–Se"}, {"frequency_cm-1": 189, "symmetry": "B3u (∥ a)", "relative_intensity": 19, "raman_active": false, "kinetic_energy": "Ca 74%, Se 20%", "motion": "stretches Ca–Se"}, {"frequency_cm-1": 204, "symmetry": "B2u (∥ b)", "relative_intensity": 84, "raman_active": false, "kinetic_energy": "S 74%, Ca 25%", "motion": "stretches Ca–S"}, {"frequency_cm-1": 211, "symmetry": "B2u (∥ b)", "relative_intensity": 33, "raman_active": false, "kinetic_energy": "Ca 69%, Se 27%", "motion": "stretches Ca–Se"}, {"frequency_cm-1": 215, "symmetry": "B3g", "relative_intensity": null, "raman_active": true, "kinetic_energy": "Ca 73%, Se 27%", "motion": "stretches Ca–Se"}, {"frequency_cm-1": 217, "symmetry": "B3u (∥ a)", "relative_intensity": 100, "raman_active": false, "kinetic_energy": "S 65%, Ca 33%", "motion": "stretches Ca–S"}, {"frequency_cm-1": 217, "symmetry": "Ag", "relative_intensity": null, "raman_active": true, "kinetic_energy": "Ca 96%"}, {"frequency_cm-1": 219, "symmetry": "B1u (∥ c)", "relative_intensity": 35, "raman_active": false, "kinetic_energy": "Ca 89%", "motion": "stretches Ca–Se"}, {"frequency_cm-1": 235, "symmetry": "B1u (∥ c)", "relative_intensity": 50, "raman_active": false, "kinetic_energy": "S 76%, Ca 23%", "motion": "stretches Ca–S"}]}, "ground_state": {"method": "r²SCAN+rVV10", "program": "dft", "energy_above_hull_meV_per_atom": 8, "magnetic_order": "none"}, "notes_on_the_results": {"notes": ["The second strongest line, at 204 cm⁻¹, is 84% as strong as the strongest, so a small error could make them change places.", "The Born charges, as means over directions and each element's atoms, are 2.33 for Ca, −2.28 for Se and −2.43 for S."]}, "run_times": {"this_property": ["r²SCAN+rVV10 finite-difference Γ-point phonons with their ground state (6 atoms, 64 k-points): 19 s on 16 vCPUs (AMD EPYC).", "r²SCAN DFPT permittivity and Born charges with their ground state (6 atoms, 64 k-points, further k-points of its own for the field's response): 30 s on 4 vCPUs (AMD EPYC).", "Together these used 7.1 vCPU-minutes."]}}